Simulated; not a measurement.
{"formula": "Cs2LiInSb2", "space_group": "Ibam", "property": "electric field gradients and quadrupole couplings", "method": {"name": "r²SCAN+rVV10", "program": "dft", "known_error": "In our tests on 74 crystals, 83 quadrupole couplings of various elements lay typically 10% from the measured ones, and within 25% four times in five, though small ones can be far off."}, "notes": ["The gradients are for atoms at rest. Vzz is the tensor's principal value of largest size. A coupling is the size of eQVzz/h, for the isotope's tabulated quadrupole moment Q (Stone, IAEA, INDC(NDS)-0833, 2021).", "Spin–orbit coupling is left out, which can move the gradients at and beside In and Sb. In our tests it moved some heavy elements' by next to nothing, and Bi's in Bi₂Se₃ by over half.", "The remaining notes are on the crystal's structure and ground state.", "Without spin–orbit coupling, a narrow gap in r²SCAN+rVV10 of a compound of Sb, Te, Hg or Tl can be too wide as well as too narrow.", "With spin–orbit coupling a gap in r²SCAN+rVV10 is usually too narrow, so it needn't be nearer the real one than the gap without."], "caution": "Some of these results are doubtful; see the notes after them.", "values": {"sites": {"Cs": {"Vzz_1e21_V_per_m2": -1.98, "asymmetry": 0.56, "isotope": "133Cs", "quadrupole_coupling_size_MHz": 0.164, "highest_NQR_line_MHz": 0.034}, "Li": {"Vzz_1e21_V_per_m2": 0.069, "asymmetry": 0.96, "isotope": "7Li", "quadrupole_coupling_size_MHz": 0.067, "highest_NQR_line_MHz": 0.038}, "In": {"Vzz_1e21_V_per_m2": 2.23, "asymmetry": 0.28, "isotope": "115In", "quadrupole_coupling_size_MHz": 41.7, "highest_NQR_line_MHz": 6.9}, "Sb": {"Vzz_1e21_V_per_m2": -21.4, "asymmetry": 0.05, "Vzz_axis": "at 89° to its shortest bond (to In)", "isotope": "121Sb", "quadrupole_coupling_size_MHz": 281, "highest_NQR_line_MHz": 84.2}}}, "structure": {"cell": {"a": 7.05, "b": 17.342, "c": 7.106}, "sites": [["Cs", "8j", 0.2389, 0.1738, 0], ["Li", "4a", 0, 0, 0.25], ["In", "4b", 0.5, 0, 0.25], ["Sb", "8j", 0.2388, 0.4096, 0]], "relaxed_in": "r²SCAN+rVV10", "starting_structure": "a calculated one from the Alexandria database"}, "ground_state": {"method": "r²SCAN+rVV10", "program": "dft", "energy_above_hull_meV_per_atom": 0, "magnetic_order": "none"}, "notes_on_the_results": {"notes": ["Among the atoms of Sb, Vzz lies along 2 different directions.", "By Löwdin's projections, Sb's p orbital along the axis of Vzz holds 1.50 electrons, and the two across it 1.19 each on average. These counts move charge from anions to cations, so they compare only between sites with like neighbours, and to about 0.03 electron. In our tests such counts followed large changes of a gradient, but not always those of about 10%.", "Where the asymmetry is near 1, Vzz's sign and axis say little."]}, "run_times": {"this_property": ["r²SCAN+rVV10 single point with electric field gradients (12 atoms, 120 k-points): 19 s on 4 vCPUs (AMD EPYC).", "r²SCAN+rVV10 single point (12 atoms, 120 k-points): 61 s on 4 vCPUs (Intel Xeon).", "Together these used 5.3 vCPU-minutes."]}}